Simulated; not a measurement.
{"formula": "AuGeSe3", "space_group": "C2/m", "property": "optical response and colour of a metal", "method": {"name": "r²SCAN+rVV10", "program": "dft", "known_error": "In our tests on 21 metals, its reflectance near 633 nm missed the measured one by 4 percentage points in the median, but by 19 to 28 in copper, TiN and AuAl₂, and in an earlier test by 38 in VN."}, "notes": ["The spectrum is that of independent particles, without local fields or spin–orbit coupling. The free electrons' damping isn't calculated, but taken as 0.1 eV. The transitions between bands are smeared by 0.1 eV, and their lifetimes, which would smooth peaks and dips, are left out.", "A reflectance is a flat surface's at normal incidence, and the colour is that of its mirror reflection in daylight. They and ε are means over polarisations. The film is free-standing and has that mean ε, and the sunlight is AM1.5G. The sphere is far smaller than the wavelength, and a value for a range is a mean over photon energy.", "The lowest plasmon is taken as the first energy at which ε₁ rises through zero with an ε₂ under 2, or under 5 if that zero is sharp. The strongest peak of energy loss can lie far higher."], "structure": {"cell": {"a": 13.63, "b": 3.761, "c": 9.907, "beta": 96.22}, "sites": [["Au", "4i", 0.1151, 0, 0.4062], ["Ge", "4i", 0.425, 0, 0.2063], ["Se", "4i", 0.1356, 0, 0.93], ["Se", "4i", 0.3549, 0, 0.4193], ["Se", "4i", 0.3989, 0, 0.7682]], "relaxed_in": "r²SCAN+rVV10", "starting_structure": "a calculated one from the Alexandria database"}, "values": {"unscreened_plasma_energy_of_free_electrons_eV": 2.51, "least_unscreened_plasma_energy_over_polarisations_eV": 0.72, "polarisation_of_plasmon_and_onset": "in the direction in which the crystal conducts best", "lowest_plasmon_eV": 0.8, "interband_onset_eV": null, "width_of_clear_window_above_plasmon_eV": 0.39, "reflectance_percent": {"450 nm": 33, "550 nm": 36, "633 nm": 37, "650 nm": 38}, "permittivity_at_633_nm": {"ε1": 7.0, "ε2": 11}, "interband_ε2": {"0.5 eV": 0.39, "0.75 eV": 0.0, "1 eV": 0.21, "1.25 eV": 3.0, "1.5 eV": 7.8, "2 eV": 11, "3 eV": 8.1, "5 eV": 10}, "colour_CIELAB": {"L*": 66, "a*": 1, "b*": 4, "C*": 4}, "sunlight_absorbed_by_an_opaque_piece_percent": 65, "daylight_through_a_10_nm_film_percent": 44, "width_of_hyperbolic_range_eV": 0.33, "absorption_of_a_small_sphere_in_water_um2_per_um3": {"400 to 700 nm": 13, "700 to 1350 nm": 2.4}, "mean_interband_ε2_from_800_to_2500_nm": 2.1}, "ground_state": {"method": "r²SCAN+rVV10", "program": "dft", "energy_above_hull_meV_per_atom": 80, "magnetic_order": "none"}, "notes_on_the_results": {"notes": ["The free electrons' plasma energy is 2.51 eV (3.0 along b, 3.0 along c and 0.7 perpendicular to the bc plane). The plasmon is given for light polarised in the direction in which the crystal conducts best. With the transitions between bands, the lowest plasmon lies at 0.80 eV, where that polarisation's ε₁ rises through zero and ε₂, with the free electrons' part, is 1.8.", "Up to 8 eV, the mean ε₂ of the transitions between bands has local peaks of 12 at 1.8 eV and 10 at 4.8 eV. For light polarised in the direction in which the crystal conducts best, the ε₂ of the transitions between bands is already over 1 at 0.3 eV, the lowest energy that is looked at, so no onset is given. But it falls under 1 higher up. Counting only energies below 5 eV, it stays there longest from 0.42 eV, and that stretch ends at 1.19 eV. It stays under 1 from the plasmon up to 1.19 eV, which is a clear window of 0.39 eV.", "At 633 nm, by axis, ε is 5.1 + 15i along b, 6.6 + 7.6i at 40° from c and 9.4 + 9.9i at 46° from a. Depending on the polarisation, the reflectance runs from 25 to 45%, a contrast of 20 points.", "Between 0.5 and 5 eV, a small sphere of it in water absorbs with its most prominent peak at 0.72 eV, where its cross-section for each volume is 19 μm² per μm³ and ε is −3.9 + 2.4i for the polarisation that absorbs most. By 5 eV that cross-section has risen further, to 38. The sphere's plasmon needs ε₁ near −3.5 and a small ε₂.", "From 0.42 eV to 0.75 eV the crystal is hyperbolic: ε₁ is negative for one polarisation and positive for another, and in both larger in size than ε₂. The loss matters least at 0.51 eV, where ε is −22 + 7.0i along b and 4.6 + 0.75i perpendicular to the bc plane. Its lower end is set by the positive ε₁, and just beyond it ε is 2.6 + 2.8i perpendicular to the bc plane. Its upper end is set by the negative ε₁, and just beyond it ε is −1.9 + 2.1i along b.", "r²SCAN+rVV10 puts the filled d bands of Au too high, so any transitions from them begin too low, in a true metal by some tenths of an eV. Local fields would change ε most for light polarised perpendicular to its chains."]}, "run_times": {"this_property": ["r²SCAN+rVV10 single point with independent-particle optics (10 atoms, 288 k-points, 144-point k-mesh for the optics, 152 bands, k·p interpolation between the k-points): 43 s on 16 vCPUs (AMD EPYC)."]}}